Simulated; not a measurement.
{"material": "an amorphous solid of 53.5% N, 46.5% Si by atoms, at 2.68 g/cm³", "nominal_atomic_percent": {"N": 53.5, "Si": 46.5}, "how_its_cells_were_made": "Learned potentials (NEPs) cooled 6 melts of about 101 atoms (starting temperature 4300 to 5100 K) at 7.7 to 30 K/ps, at the stated density. Of several coolings of each, the amorphous one of lowest energy was annealed by the learned potential PET-MAD. The amorphous ones were 4 from NEP89 and 2 from the NEP fitted to PBEsol. VASP, in r²SCAN+rVV10 without spin, then relaxed each glass's atoms at 0 K. Springs hindered gas molecules from forming while it was hot. The density is an input. So fast a quench leaves far more dangling bonds than a real film has, and the composition may really crystallise or unmix.", "cells": 6, "density": {"method": "It's an input.", "g_per_cm3": 2.68}, "pressure": {"method": "The static pressure at that density, in r²SCAN+rVV10 by our DFT code.", "known_error": "It was within 1.5 GPa of VASP's in 19 films. It depends on the quench, and isn't a prediction of a deposited film's stress.", "gpa": -7.5}, "thermal_conductivity": {"method": "Calculated by the harmonic theory of Allen and Feldman, in r²SCAN+rVV10 without spin, by our plane-wave PAW DFT code. That relaxed each cell's atoms again at its volume, to 0.003 eV/Å, and found its force constants by perturbation theory, at 500 eV and the k-point (¼, ¼, ¼). They were interpolated to 4×4×4 wavevectors, with the long-ranged forces of the Born charges. Those forces are left out in cells 3 and 4, where the filled and empty levels at that k-point, which may be a defect's, lie within 0.5 eV, and the levels there are smeared by 0.05 eV. A mode's diffusivity sums its couplings to the others by the heat flux, and we gave that sum's delta function a Gaussian's standard deviation of 1.7 meV, which is four spacings of the lower half of the modes. The modes have Bose–Einstein statistics, and the structure is frozen at every temperature. Anharmonicity, the long free paths of sound waves, any electrons' heat and a film's interfaces are left out.", "known_error": "It failed its check, and can read far too low. For 17 films of silicon nitride, silicon and carbon at room temperature, it gave a median 0.7 of the measured value, and 0.4 to 1.0 for eight in ten. It told them apart no better than one constant does. Hydrogenated silicon came out at a third of the measured value, and a bulk diamond-like carbon at under a tenth. Three carbon films read 0.8 to 1.5 at room temperature, and 0.4 to 0.9 at 100 K.", "numerical_tests": "In tests on ten networks' cells, more k-points moved the value at 300 K by 1% or less, and the Born charges' forces by up to 3%. Twice the atoms raised silicon's by 11%. VASP's force constants, with our own sum, agreed within about 1% in one cell.", "cautions": ["Some of these results are doubtful; see the notes after them."], "at_300_k_w_per_m_k": 1.23, "its_standard_error_over_the_cells": 0.02, "by_cell_at_300_k_w_per_m_k": {"1": 1.3, "2": 1.19, "3": 1.3, "4": 1.18, "5": 1.25, "6": 1.18}, "thermal_diffusivity_at_300_k_mm2_per_s": 0.647, "by_temperature_w_per_m_k": {"100 K": 0.472, "150 K": 0.753, "200 K": 0.965, "250 K": 1.12, "300 K": 1.23, "400 K": 1.38, "500 K": 1.47, "600 K": 1.52}, "notes_on_the_results": {"cautions": ["In cell 3, halving or doubling the Gaussian changes the value at 300 K by 10%.", "In every cell, halving or doubling the Gaussian changes the value at 100 K by 17 to 24%."]}}, "minimum_thermal_conductivity": {"method": "Cahill and Pohl's formula, for comparison, with the speeds of sound from Voigt's averages of VASP's r²SCAN+rVV10 elastic constants. For those a learned potential proposed how the ions follow a strain.", "known_error": "For 17 films, the value at 300 K was a median 0.75 of the measured one, and 0.55 to 1.5 for eight in ten. It told them apart no better than one constant does.", "longitudinal_and_transverse_speeds_km_per_s": [9.5, 5.74], "at_300_k_w_per_m_k": 1.5, "at_high_temperature_w_per_m_k": 2.1}, "thermodynamics": {"method": "Our harmonic sums over the same r²SCAN+rVV10 modes of our DFT code, at constant volume.", "known_error": "They weren't checked against measurements. They leave out anharmonicity, expansion, the glass transition and the configurational entropy.", "heat_capacity_j_per_g_k": {"100 K": 0.171, "150 K": 0.329, "200 K": 0.477, "250 K": 0.605, "300 K": 0.711, "400 K": 0.865, "500 K": 0.963, "600 K": 1.03}, "vibrational_entropy_at_300_k_j_per_k_and_mole_of_atoms": 10.9, "zero_point_energy_mev_per_atom": 103.0}, "vibrations": {"method": "Our sums over the same harmonic r²SCAN+rVV10 modes and Allen–Feldman diffusivities of our DFT code, with the cells pooled. A participation ratio is 1 where all atoms share a mode's energy equally.", "known_error": "They weren't checked against measurements. In four cells of various glasses, VASP's wavenumbers agreed within about 5 cm⁻¹ (root mean square). So small a cell describes the lowest band poorly, and overstates a localised mode's participation ratio.", "columns": ["per cent of the modes", "their mean diffusivity in mm²/s", "per cent of the conductivity at 300 K", "their mean participation ratio at Γ", "per cent of the infrared intensity at Γ, by the Born charges of cells 1, 2, 5 and 6"], "by_wavenumber_per_cm": {"0 to 100": [0.9, 3.524, 7.8, 0.12, 0.0], "100 to 200": [7.3, 1.132, 20.9, 0.42, 0.4], "200 to 300": [12.5, 0.793, 23.2, 0.5, 1.1], "300 to 400": [14.9, 0.679, 21.2, 0.51, 2.7], "400 to 500": [12.7, 0.531, 12.4, 0.48, 5.6], "500 to 600": [9.4, 0.453, 6.5, 0.44, 5.8], "600 to 700": [9.5, 0.269, 3.3, 0.34, 9.6], "700 to 800": [9.5, 0.169, 1.6, 0.23, 27.4], "800 to 900": [10.2, 0.22, 1.7, 0.24, 26.1], "900 to 1000": [7.7, 0.243, 1.1, 0.22, 14.7], "1000 to 1100": [4.0, 0.187, 0.3, 0.13, 4.6], "1100 to 1200": [0.9, 0.058, 0.0, 0.03, 1.4], "1200 to 1300": [0.3, 0.013, 0.0, 0.02, 0.7], "1300 to 1400": [0.1, 0.0, 0.0, 0.02, 0.0]}}, "dielectric_response": {"method": "Perturbation theory in r²SCAN+rVV10 by our DFT code, on a shifted 2×2×2 mesh, with the ions' part from the harmonic modes at Γ. One soft mode can dominate that part in a cell, so these are medians over cells 1, 2, 5 and 6.", "known_error": "These weren't checked against measurements, and defect levels in a quenched cell's gap can inflate them. In 16 cells the electronic constant was a median 7% above that of a method in VASP, and the static one 11%.", "electronic_dielectric_constant": 4.73, "static_dielectric_constant": 8.74, "mean_born_charges_e": {"N": -2.58, "Si": 2.96}}, "run_times": ["melt and quenches on learned NEPs in LAMMPS, and an anneal on PET-MAD-S 1.6, 6 runs (101 atoms): 5,134 to 5,545 s each on 4 vCPUs (AMD EPYC).", "r²SCAN+rVV10 relaxation, perturbation theory with a field and Allen–Feldman sums in our DFT code, 4 runs (101 atoms): 700 to 780 s each on 16 vCPUs (AMD EPYC).", "r²SCAN+rVV10 relaxation, perturbation theory and Allen–Feldman sums in our DFT code, 2 runs (101 atoms): 564 to 592 s each on 16 vCPUs (AMD EPYC)."]}